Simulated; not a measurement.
{"material": "amorphous Hf₅₄Ta₄₆ oxide", "family": "amorphous high-κ oxides", "design": {"base": "Ta", "second": "Hf", "second_percent": 54, "third": null, "third_percent": 0, "fourth": null, "fourth_percent": 0, "nitrogen": 0}, "nominal_atomic_percent": {"Hf": 16.72, "O": 69.04, "Ta": 14.24}, "method": "One cell of this glass, which learned potentials quenched from the melt and DFT then relaxed. One cell's values scatter about the glass's. Springs kept the hot anions from pairing. So fast a quench leaves more disorder than a real glass has, and the composition may really crystallise or unmix. VASP then calculated the cells in r²SCAN+rVV10 at one k-point, without spin. A cell counts as relaxed if no force is over 0.15 eV/Å. A learned potential proposes how the ions follow a strain or a field, and directions in which it slides are pinned. That can leave one cell's modulus a fifth too high. The moduli are Voigt's averages, an upper bound. Neighbours are counted within 1.32 times the cation's usual distance to its three nearest anions, and their means are over the cations. The mean bond length averages each kind of bond's median. The formation energy is from the elements' crystals and molecules, whose runs had their own cutoff and k-meshes, with no correction. The electrons' responses are plain r²SCAN's. The spectrum is of independent electrons on a finer mesh, with the empty bands raised by HSE06's shift. Tauc's line is fitted where α is 30,000 to 200,000 per cm, and no gap is given where it ends well below the cells' lowest transitions. The index is at 633 nm, from ε∞ in a finite field, with that spectrum's dispersion.", "check_against_measurements": {"summary": "Against measurements on dense films and bulk glasses of oxides and oxynitrides, this method's mean error, and its root-mean-square error in a change, were: density 1% low and 5% (45 cases); Young's modulus 18% low and 21% (29 cases); index 1% high and 3% (34 cases); dielectric constant κ 3% low and 37% (76 cases); Tauc gap 13% low and 23% (31 cases, and 1 with no value). Over amorphous materials of all sorts, they were 1% high and 2% for 50 bond lengths, and 1% high and 13% for 53 coordination numbers. No formation energy or thermal conductivity was compared.", "properties": {"density": {"bar": "met", "least_change_taken_as_resolved": "12%"}, "Young's modulus": {"bar": "missed, with an error in a change of 21% (23% among films), against a bar of 11% and 64% for predicting no change", "least_change_taken_as_resolved": "26%"}, "refractive index": {"bar": "missed, with an error in a change of 4.1% among films, against a bar of 3.5% and 19% for predicting no change", "least_change_taken_as_resolved": "7%"}, "dielectric constant κ": {"bar": "missed, with an error in a change of 37% (45% among films), against a bar of 15% and 90% for predicting no change", "least_change_taken_as_resolved": "57%"}, "Tauc gap": {"bar": "missed, with an error in a change of 23%, against a bar of 9% and 39% for predicting no change", "least_change_taken_as_resolved": "26%"}, "mean bond length": {"bar": "missed, with an error in a change of 2.7% among films, against a bar of 2% and 22% for predicting no change", "least_change_taken_as_resolved": "4%"}, "mean coordination number": {"bar": "missed, with an error in a change of 13% (15% among films), against a bar of 10% and 69% for predicting no change", "least_change_taken_as_resolved": "17%"}}}, "atoms_in_the_cell": {"Hf": 16, "O": 67, "Ta": 14}, "density_g_per_cm3": 8.413, "youngs_modulus_gpa": 93.893, "mean_coordination": 5.9, "mean_bond_length_angstrom": 2.043, "formation_energy_ev_per_atom": -3.351, "bulk_modulus_gpa": 78.934, "shear_modulus_gpa": 36.064, "failures": [], "structure_from_the_learned_potential": {"cubic_cell_side_angstrom": 10.899, "positions_angstrom": {"Hf": [[8.998, 2.167, 10.492], [3.878, 1.921, 1.692], [4.858, 3.079, 6.072], [9.48, 5.743, 0.786], [4.293, 6.28, 4.722], [4.006, 9.971, 3.532], [9.175, 8.991, 0.358], [6.978, 9.896, 2.804], [4.037, 5.485, 1.338], [6.232, 0.606, 10.804], [6.908, 3.817, 1.588], [0.731, 5.489, 3.263], [0.464, 8.687, 8.566], [1.453, 8.432, 1.26], [3.585, 3.124, 9.35], [7.136, 0.445, 5.726]], "O": [[5.186, 7.416, 6.393], [8.175, 7.177, 10.592], [0.536, 5.015, 1.301], [8.21, 0.612, 3.762], [8.158, 3.43, 3.2], [3.212, 3.43, 4.817], [5.377, 8.877, 2.642], [2.11, 4.514, 8.717], [7.396, 7.941, 7.248], [2.93, 4.207, 0.155], [6.271, 10.418, 7.293], [5.705, 8.15, 9.349], [5.729, 4.836, 0.076], [2.534, 9.746, 2.216], [0.378, 3.621, 3.984], [4.098, 1.192, 6.311], [3.315, 1.096, 3.574], [2.309, 10.058, 5.204], [8.491, 4.06, 0.165], [3.243, 5.582, 6.461], [1.85, 9.137, 10.217], [4.909, 3.618, 2.203], [8.305, 6.486, 5.333], [7.555, 5.793, 1.757], [3.689, 9.723, 7.786], [5.798, 10.627, 4.483], [10.834, 10.017, 1.329], [2.439, 0.761, 0.38], [3.102, 5.613, 3.143], [10.552, 8.797, 4.938], [10.503, 5.212, 9.932], [1.398, 1.628, 5.926], [1.109, 7.554, 3.057], [0.246, 4.572, 6.863], [6.01, 6.417, 3.661], [1.096, 6.277, 5.175], [5.06, 7.105, 0.748], [9.667, 2.682, 8.599], [7.532, 10.175, 0.785], [1.699, 7.933, 6.796], [9.828, 9.446, 9.503], [9.845, 2.043, 1.681], [2.427, 6.697, 0.576], [9.684, 6.015, 2.986], [5.241, 0.463, 1.899], [10.608, 7.507, 0.556], [4.617, 10.396, 10.127], [4.809, 3.492, 7.959], [10.09, 7.719, 7.343], [7.29, 1.997, 0.967], [8.778, 10.298, 6.409], [1.414, 6.845, 8.943], [6.356, 5.828, 8.591], [10.864, 1.305, 10.579], [4.726, 2.119, 10.689], [1.866, 2.432, 2.103], [0.258, 1.027, 3.475], [2.816, 1.417, 8.614], [9.42, 2.3, 5.586], [3.439, 8.068, 4.411], [8.295, 8.291, 2.207], [7.681, 8.689, 4.45], [8.185, 4.646, 7.143], [5.709, 4.988, 5.754], [1.312, 10.446, 8.072], [6.623, 2.301, 5.855], [7.651, 1.081, 9.541]], "Ta": [[1.604, 5.927, 7.138], [2.871, 10.655, 9.69], [2.521, 0.316, 6.705], [7.857, 6.865, 3.446], [1.385, 5.42, 10.346], [9.629, 3.52, 7.011], [6.893, 6.06, 6.819], [0.603, 0.968, 1.397], [1.843, 2.308, 4.167], [1.435, 8.257, 4.888], [8.933, 8.508, 6.068], [9.385, 2.075, 3.625], [6.356, 6.61, 10.394], [5.405, 8.848, 7.656]]}}, "structure_relaxed_by_dft": {"cubic_cell_side_angstrom": 10.844, "positions_angstrom": {"Hf": [[8.959, 2.129, 10.444], [3.851, 1.91, 1.694], [4.836, 3.081, 6.041], [9.436, 5.709, 0.725], [4.247, 6.24, 4.713], [4.009, 9.934, 3.516], [9.12, 8.939, 0.316], [6.962, 9.872, 2.78], [4.016, 5.456, 1.374], [6.201, 0.597, 10.731], [6.864, 3.775, 1.581], [0.712, 5.456, 3.25], [0.461, 8.652, 8.515], [1.444, 8.397, 1.247], [3.616, 3.141, 9.321], [7.124, 0.469, 5.712]], "O": [[5.167, 7.393, 6.363], [8.2, 7.147, 10.466], [0.537, 4.984, 1.298], [8.162, 0.627, 3.747], [8.125, 3.468, 3.18], [3.169, 3.458, 4.81], [5.369, 8.827, 2.62], [2.138, 4.503, 8.68], [7.367, 7.9, 7.222], [2.911, 4.167, 0.195], [6.255, 10.385, 7.288], [5.762, 8.125, 9.361], [5.639, 4.76, 0.063], [2.459, 9.748, 2.246], [0.291, 3.579, 3.963], [4.097, 1.197, 6.296], [3.307, 1.115, 3.586], [2.304, 10.029, 5.171], [8.433, 4.023, 0.147], [3.245, 5.562, 6.46], [1.833, 9.096, 10.16], [4.884, 3.598, 2.229], [8.212, 6.43, 5.276], [7.452, 5.811, 1.595], [3.67, 9.69, 7.764], [5.777, 10.553, 4.49], [10.754, 9.934, 1.316], [2.447, 0.773, 0.391], [3.012, 5.572, 3.144], [10.489, 8.783, 4.892], [10.463, 5.122, 9.856], [1.365, 1.632, 5.924], [1.067, 7.507, 3.022], [0.259, 4.537, 6.819], [5.912, 6.307, 3.548], [1.098, 6.261, 5.141], [5.019, 7.07, 0.746], [9.656, 2.646, 8.583], [7.534, 10.156, 0.774], [1.688, 7.924, 6.752], [9.761, 9.433, 9.409], [9.805, 2.016, 1.682], [2.427, 6.668, 0.588], [9.578, 5.971, 2.925], [5.215, 0.45, 1.915], [10.588, 7.458, 0.498], [4.611, 10.321, 10.069], [4.845, 3.481, 7.929], [10.054, 7.627, 7.288], [7.261, 1.965, 0.977], [8.741, 10.226, 6.386], [1.398, 6.815, 8.904], [6.305, 5.799, 8.585], [10.829, 1.264, 10.529], [4.726, 2.11, 10.656], [1.85, 2.439, 2.117], [0.263, 1.003, 3.472], [2.834, 1.443, 8.576], [9.333, 2.247, 5.592], [3.426, 8.033, 4.358], [8.229, 8.238, 2.151], [7.649, 8.609, 4.397], [8.151, 4.625, 7.141], [5.675, 4.971, 5.711], [1.305, 10.43, 8.059], [6.601, 2.326, 5.786], [7.592, 1.094, 9.456]], "Ta": [[1.586, 5.911, 7.105], [2.862, 10.612, 9.628], [2.518, 0.327, 6.687], [7.774, 6.813, 3.382], [1.396, 5.388, 10.309], [9.587, 3.483, 7.0], [6.854, 6.023, 6.808], [0.62, 0.925, 1.407], [1.826, 2.301, 4.167], [1.429, 8.247, 4.834], [8.892, 8.442, 6.017], [9.355, 2.103, 3.618], [6.363, 6.532, 10.411], [5.414, 8.803, 7.669]]}}, "run_times": ["melt and quench on the learned potential PET-MAD-S 1.6, 5 runs (97 to 100 atoms): 3,500 to 10,073 s each on 4 vCPUs (AMD EPYC, Intel Xeon).", "r²SCAN+rVV10 relaxation in VASP, 6 runs (97 to 100 atoms): 638 to 3,005 s each on 16 vCPUs (AMD EPYC, Intel Xeon).", "r²SCAN response to a field in VASP, 4 runs (97 to 100 atoms): 885 to 4,240 s each on 16 vCPUs (AMD EPYC, Intel Xeon).", "r²SCAN+rVV10 force constants in VASP, 4 runs (97 to 100 atoms): 803 to 1,033 s each on 16 vCPUs (AMD EPYC).", "r²SCAN+rVV10 elastic constants in VASP, 6 runs (97 to 100 atoms): 777 to 1,349 s each on 16 vCPUs (AMD EPYC, Intel Xeon).", "HSE06 levels in VASP, 4 runs (97 to 100 atoms): 179 to 329 s each on 16 vCPUs (AMD EPYC, Intel Xeon).", "r²SCAN optical spectrum in VASP, 4 runs (97 to 100 atoms): 544 to 619 s each on 16 vCPUs (Intel Xeon).", "melt and quench on the learned potential PET-MAD-S 1.6 (with VASP's single points, to correct its pressure) (97 atoms): 5,157 s on 4 vCPUs (AMD EPYC)."]}